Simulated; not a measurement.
{"formula": "Ag3PS4", "space_group": "P-43n", "property": "relaxed structure and formation energy", "method": {"name": "r²SCAN", "program": "dft", "known_error": "On compounds other than oxides and halides in our tests, it missed measured formation enthalpies by 0.06 eV per atom and volumes by 1.6% on average. Its competing phases and elements may have used any of our builds. Put on one zero, their energies agreed within 0.13 meV per atom in nine of ten, but about one magnetic run in fifty ended in another state."}, "notes": ["A learned potential took the relaxation's first steps, and DFT finished it. No distortion of lower symmetry was looked for, except any that an order of spins or orbitals brings, so the crystal may be unstable against one.", "The hull is built from a list of measured and predicted phases of these elements, in the same method. Most of those were relaxed by a learned potential and then loosely by DFT, which in a few left the potential's cell as it was.", "In our tests the cohesive energies of 22 transition metals missed by 0.4 eV per atom on average, and a compound carries its elements' errors in proportion.", "The formation energy is relative to fcc Ag, black P (measured enthalpies usually start from red P or else from white P, which lies higher) and orthorhombic S₈.", "r²SCAN puts Cu's and Ag's filled d levels too high, so such a compound's gap is typically 0.6 to 1.1 eV too narrow, and can close."], "structure": {"cell": {"a": 6.926}, "sites": [["Ag", "6c", 0.25, 0.5, 0], ["P", "2a", 0, 0, 0], ["S", "8e", 0.1718, 0.1718, 0.1718]], "relaxed_in": "r²SCAN", "before_relaxation": {"source": "a calculated one from the Open Quantum Materials Database", "space_group": "P-43n", "cell": {"a": 6.968}, "sites": [["Ag", "6c", 0.25, 0.5, 0], ["P", "2a", 0, 0, 0], ["S", "8e", 0.1719, 0.1719, 0.1719]]}}, "values": {"formation_energy_eV_per_atom": -0.239, "energy_above_hull_meV_per_atom": 27, "cohesive_energy_eV_per_atom": 3.22, "band_gap_eV": 1.21, "gap_is_direct": true, "least_direct_gap_eV": 1.21, "density_g_per_cm3": 4.83, "volume_Å3_per_atom": 20.76, "magnetic_order": "none", "dimensions_of_bonding": 3, "is_polar": false, "nearest_neighbours_Å": {"P–S": 2.06, "Ag–S": 2.62}, "neighbours": {"Ag": "4 S at 2.62 Å [AgS₄, with angles of 92 and 156°]", "P": "4 S at 2.06 Å", "S": "1 P at 2.06 Å and 3 Ag at 2.62 Å"}, "shortest_distances_of_other_pairs_Å": {"Ag–Ag": 3.46}, "lowest_mixture_of_other_formulas": [{"formula": "Ag7P3S11", "space_group": "C2/c", "share_of_atoms": 0.75, "formation_energy_eV_per_atom": -0.255}, {"formula": "Ag7PS6", "space_group": "P2_13", "share_of_atoms": 0.25, "formation_energy_eV_per_atom": -0.218, "structure_is_from": "the Materials Project"}], "energy_above_that_mixture_meV_per_atom": 7}, "measured": ["Measured on Ag3PS4 (Pmn21): band gap 2.43 eV (powder, diffuse reflectance).", "Measured on Ag3PS4 (Pmn21): optical gap 2.43 eV (at room temperature, by diffuse reflectance).", "Measured on Ag3PS4 (Pmn21): volume 21.32 Å³/atom (diffraction)."], "notes_on_the_results": {"notes": ["Through its 4 S, Ag shares corners with 8 Ag (Ag–S–Ag 108°) and 4 P. Through its 4 S, P shares corners with 12 Ag.", "The crystal lies 27 meV per atom above another structure of this formula, a measured one (COD 1510028) in space group Pmn2_1. That structure has a formation energy of −0.266 eV per atom and 21.3 Å³ per atom, and is listed with 16 atoms in its primitive cell. On its own mesh of k-points, that structure's gap is 1.6 eV in r²SCAN.", "No moments survive from a start with parallel spins.", "The band gap is direct, at Γ. The valence bands are as high at M, to within 0.01 eV."]}, "run_times": {"relaxation_and_ground_state": ["The learned potential PET-MAD, first guess at the structure, which DFT may not use (16 atoms): 9 s on 4 vCPUs (AMD EPYC).", "r²SCAN single point, 2 runs (16 atoms): 10 s (32 k-points, spin-polarised) and 14 s (128 k-points) on 4 vCPUs.", "r²SCAN relaxation (16 atoms, 32 k-points, 3 steps): 8 s on 4 vCPUs (AMD EPYC).", "r²SCAN single point with band energies, 3 runs (16 atoms, 32 k-points): from 8 s (bands at 6 k-points) to 19 s (bands at 19 k-points) on 4 vCPUs, summing to 37 s.", "Together these used 5.2 vCPU-minutes."]}}